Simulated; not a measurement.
{"film": "Rh", "face": "Rh(111)", "precursor": "Rh(hfac)(CO)2", "co_reactants": ["HCOOH"], "abbreviations": {"Hhfac": "hexafluoroacetylacetone (enol), C5H2O2F6", "hfac": "hexafluoroacetylacetonate, C5HO2F6"}, "about": "A calculated cycle of thermal atomic layer deposition (ALD), in growth on one face of the film itself, so it says nothing of nucleation on another material. Its values are calculated, and use a measurement only where they say so. The precursor and the process may never have been tried, and volatility wasn't calculated. * marks an adsorbed species, (g) a gas and (s) a solid. Formulas show which atoms are joined, and no multiple bonds.", "caveat": "In rev-vdW-DF2's tests of this slab with Cl, CO and an adatom, a finer k-mesh than the energies' moved an energy of adsorption by up to 0.01 eV (0.6%), a wider cell (where the site was the same) by 0.04 eV (2.1%), and more held layers by 0.06 eV (3.0%), where the percentages are of those energies' mean size. The clean slab has no moment in rev-vdW-DF2, but r²SCAN+rVV10 has a magnetic state that is 3 meV an atom lower, which isn't used.", "series": ["Thermal ALD on Rh(111) with HCOOH, in which the metal's precursor changes", "Thermal ALD on Rh(111) from Rh(hfac)(CO)2, in which the co-reactant changes", "Thermal ALD from Rh(hfac)(CO)2 and HCOOH, in which the film or its face changes"], "conditions": "Rh(hfac)(CO)2 at 10 Pa for 2 s, then HCOOH at 100 Pa for 10 s, each followed by 5 s in vacuum.", "method": {"slab": "The slab was cut from the crystal at rev-vdW-DF2's lattice (a = 3.811 Å), and is 6.6 Å thick, with its lowest 50% of atoms held.", "dft": "Plane-wave PAW DFT in our DFT code. Each adsorbed fragment and each step was calculated alone on a slab about 11 to 14 Å wide. Learned potentials proposed poses and paths, and rev-vdW-DF2 gave the structures and the adsorbates' harmonic vibrations. r²SCAN+rVV10, optB88-vdW and RPBE are single points on those. optB88-vdW is close kin to rev-vdW-DF2, so their agreement shows little. RPBE has no dispersion, and can leave a molecule unbound on those structures, which acts as a false barrier to its landing, so its kinetics means little for bulky precursors.", "network": "The steps were listed by rule: the loss of each ligand, the scissions of small fragments, chosen transfers of H and of ligands, and the ways to volatile products. A step outside that list may be faster. A metal complex or silane that any of our cycles doses is taken only in the pose in which it lands, even where a step makes it on the face. Some have a form that is lower by 0.2 to about 2 eV, so such a step can be far too slow. A larger ligand breaks down only by the one or two routes that a rough search with the learned potential PET-MAD found easiest, and takes H in one order. That choice matters: for one Ru precursor, adding other cycles' carbon fragments cut the growth 7 to 600 times, and the precursor's own deposition thousands of times.", "rates": "Harmonic transition-state theory, on the adsorbates' own modes less a saddle's lowest, with those under 50 cm⁻¹ raised to that, and ideal gases with their full entropy. There's no tunnelling, and equivalent paths count once. Diffusion and a molecule's landing in its adsorbed state are assumed to have no barrier. An atom joins or leaves a solid, with no barrier, as a bare adatom. On a flat face a lone one usually lies well above the solid, so the last ligand may leave more easily at a real step or island. A metal atom can also do so with one of the face's O, as at a kink, and in a further run with one halogen. Either can give etching, which may or may not be real. Where DFT's layers of a compound film's own elements, or of Al or Zn, gather into islands, atoms also pass straight between those and the solids, which can speed etching as well as growth, though a step's values are a lone adatom's. Other atoms first have to leave theirs.", "simulation": "Our own mean-field rate equations, with 15 sites a nm² and nothing fitted to measurements, ran from the clean face for up to 100 cycles. Residues can go on building up for thousands, so even a growth that isn't marked as still changing may later fall, or stop. By-products never return, one with a metal, Si or B but no C or H leaves no faster than its vapour pressure in that functional allows (where it isn't also a reactant, and the calculated solids and 100 Pa of O2 can make it up; RPBE's is often many powers of ten above the others', and can give false etching), and the face keeps its structure. In a cycle, residues stay on top and block the face, and a solid that their chemical potentials favour is only noted. The precursor was also run by itself, on the steps that all its cycles on this face share, and once more with its metal's carbides, nitrides, oxides and phosphides free to grow and one atomic layer of the film within reach. Any carbon of its own can also become graphite, with no barrier, in a third such run, and in no other. In those three its own O, and its N except on a nitride, are crowded as its other fragments are. No other solid has a surface of its own, so the model can miss the growth of an oxide that ends a real window. The cycles ended sooner only where they repeated exactly, or were very slow to integrate. Any others are marked as still changing if their deposit varied by over 5% plus 0.005 atoms a nm² in the last 30, unless they swing. A swing's mean can depend on the time steps. Bare foreign adatoms that are under 1e-20 a site name no solid, unless the face also holds islands of them, or bare carbon chains.", "crowding": "A fragment's binding weakens as in DFT's layers of it, or of one with the same two or more atoms other than H, and steeply beyond the densest, which a small cell can make too sharp for a large ligand. Any other, and NH3, is raised by the layer's spreading pressure times its van der Waals footprint, and if it's volatile by at most its binding. Any attraction in DFT's layers is left out, unless single atoms gather into islands. A gas with a calculated vapour pressure counts as volatile above 1e-4 Pa, a sharp switch that can itself start or stop the growth. Only this cycle's own layers lend their curves, so another cycle on this face may crowd the same fragment differently. A molecule that may lie on top of the layer takes almost no room, so one that evaporates slowly can pile up past a layer. A metal complex's saddle is raised as its reactants are, and any other by the mean of its two sides. There are no hydrogen bonds between unlike species, so NH3 and H2O are hindered too much. In 5678 of our rev-vdW-DF2 calculations of a fragment or a saddle in a layer of another, made after this rule was chosen, the mean rise was 0.52 eV, and 0.80 eV by this rule, whose mean error was 0.50 eV (77% of the rises' mean size). 40% of those layers were of O, CO, Cl or F, and 75% on pure metals. A full layer can jam, since a step's products need their whole size in it, which can give a false lack of growth. Growth can be very sensitive to those sizes: making one residue 7% smaller cut one cycle's a hundredfold, and giving fragments that differ only in H their own sizes, in place of one, moved some onsets by over 200 K, in several functionals alike. The model also assumes that H crowds only H, that bare metal atoms crowd only each other, that a co-reactant's own O, N, halogen, Si, B, Al or Zn species crowd only each other (but for O beside a halide or oxide precursor), and that all the rest crowd each other. In DFT's layers those groups do crowd each other. The assumption stands in for a real layer's defects and for reactions on top of it, so the groups' amounts can add up to more than a real face holds. One further run has a single group. Where a layer was calculated in two cells, and its lone fragment binds more strongly in the wider one than in the narrower, that gain is left out, as is any smaller repulsion."}, "checks_against_measurements": ["This model missed our pass mark against published processes (70% of each outcome right, and temperatures within 50 K, better than guessing their median and 75% in order). So did an earlier version, whose cases guided its changes. It ran at its own doses, on flat faces, and is fitted to no case, but wasn't built blind to any. Growth counted, self-limited or not, at any temperature that the paper tried, unless one foreign solid stayed favoured. The figures are rev-vdW-DF2's. Its new cases are too few for a pass. Of 6 processes that grew the metal, it grew it in 3, but all of those are just old cases with one more dose. In 6 that grew an oxide or a nitride, it grew no metal, but nothing else either. For 7 precursors, its temperatures of decomposition were a mean 219 K from the published ones (42% of the absolute temperature; +162 K with its sign), or 120 K (23%; +40 K) if their carbon can become graphite, against 85 K for guessing their median. Many of the published ones are only upper bounds, and one is disputed. On the old cases, which are no test of the changes, it grew the metal in 19 of the 24 that did (RPBE in 4, and rev-vdW-DF2 in 2 if every adsorbate crowds every other), and wrongly in 3 of the 11 that didn't. It was off by 78 K (16%; +58 K) in 18 lowest reported temperatures of growth, against 47 K for guessing, and by 267 K (50%; +255 K) in 8 of decomposition, or 126 K (24%; +37 K) with graphite, against 86 K. Temperatures outside 50 to 650 °C count as those ends, and without graphite 9 of the 15 precursors didn't decompose below 650 °C. Most of the processes that grew the metal burn the ligands of Ru, Rh or Ir, and none confirms the model's growth from a chloride, or of a silicide or an aluminide.", "Against the tabulated enthalpies of 26 whole reactions of 12 precursors (halides, carbonyls and RuO₄), for each molecule of precursor, the mean absolute error was 1.57 eV (47% of the mean size) in rev-vdW-DF2, 1.59 (47%) in r²SCAN+rVV10, 1.94 (57%) in optB88-vdW and 1.76 (52%) in RPBE. Every one was too far uphill in every method, so the methods' spread doesn't show this error. VASP repeated three of them in all but RPBE, and was a further 0.05 to 0.36 eV uphill (2% to 13% of the error). In rev-vdW-DF2, 93 differences between them of over 0.3 eV (5.1 on average) were 15% off, and 95% had the right sign. So rev-vdW-DF2 missed our pass mark (0.5 eV and 15%). For 3 that burn two precursors' ligands, the mean absolute error was 5.53 eV (8.9% of the mean size) in rev-vdW-DF2, 4.46 (7.1%) in r²SCAN+rVV10, 5.67 (9.1%) in optB88-vdW and 4.88 (7.8%) in RPBE. So rev-vdW-DF2 missed our pass mark (the same).", "Against 15 barriers of small molecules on Ru, Rh, Ir and NiAl, derived from measurements (three are those of functionals that match molecular beams, one of them RPBE), the mean absolute error was 0.41 eV (46% of the mean size) in rev-vdW-DF2, 0.50 (55%) in r²SCAN+rVV10, 0.35 (39%) in optB88-vdW and 0.16 (18%) in RPBE. On average rev-vdW-DF2 put the 7 from the gas 0.56 eV (77%) too low, the 5 splittings on the surface 0.29 eV (31%) too low and the 3 recombinations 0.28 eV (22%) too high. In rev-vdW-DF2, 29 differences between them of over 0.2 eV (0.87 on average) were 58% off, and 86% had the right sign. So rev-vdW-DF2 missed our pass mark (0.2 eV and 25%, with differences under 50% off and 85% right in sign). RPBE met it. Trends between faces are barely tested. No measured case had a halogen, a precursor or a large ligand, or was on Mo or a silicide.", "Against 9 binding energies of H, O and small molecules on Ru, Rh and Ir, derived from measurements, the mean absolute error was 0.33 eV (29% of the mean size) in rev-vdW-DF2, 0.49 (43%) in r²SCAN+rVV10, 0.33 (29%) in optB88-vdW and 0.29 (25%) in RPBE. In rev-vdW-DF2, all of them were too strong. RPBE's error is mostly that of NH₃ and two alkanes, which it binds too weakly or not at all. In rev-vdW-DF2, 7 differences between them of over 0.2 eV (0.61 on average) were 25% off, and 100% had the right sign. So rev-vdW-DF2 missed our pass mark (0.2 eV and 25%, with differences under 50% off and 85% right in sign). Trends between faces are barely tested. No measured case had a halogen, a precursor or a large ligand, or was on Mo or a compound."], "this_network": {"fragments": 59, "steps": {"with a saddle": 92, "with an estimated top": 1, "dropped, since a fragment of theirs falls apart by itself": 1}, "layers": 13}, "how_steps_are_given": "Each functional's list is the reaction energy and the barrier (electronic, in eV), and log10 of the rate constant per second at 200, 300 and 400 °C. All are for the bare face, and count from reactants that lie apart, so crowding changes them. A rate is the constant times each reactant's coverage, and a landing's is for one site at its dose's pressure. The bonds and the prefactor are rev-vdW-DF2's, and the prefactor goes with the electronic barrier at 300 °C. The lists of fastest steps rank only scissions, chosen transfers and desorption, and not additions or most other reverse steps, which may be faster.", "cycle": {"simulation": "rev-vdW-DF2's at 400 °C", "outcome": "self-limited growth", "its last cycle's balance for each Rh atom, to two figures, without traces but with side reactions, which an endless supply of gas can make huge": "Rh(hfac)(CO)2(g) + 470000 HCOOH(g) → Rh(s) + 0.64 CF3CHO(g) + 460000 CO2(g) + 5500 CO(g) + 460000 H2(g) + 5400 H2O(g) + 4.1 HF(g)", "route": "One closed route along that cycle's net flows, for one unit of Rh. Others run beside it, so its net reaction needn't be the balance.", "net": {"reaction": "Rh(hfac)(CO)2(g) + 3 HCOOH(g) → Rh(s) + 10 CO(g) + 1/2 H2(g) + 6 HF(g)", "electronic energy, and free energy at 200, 300 and 400 °C with each gas at 1 bar, in eV": {"rev-vdW-DF2": [7.52, -2.49, -4.37, -6.24], "r²SCAN+rVV10": [8.53, -1.48, -3.36, -5.23], "optB88-vdW": [7.02, -2.99, -4.87, -6.74], "RPBE": [5.24, -4.77, -6.65, -8.52]}, "agreement": "The functionals agree on the sign at 300 °C, where they differ by up to 3.29 eV, or 68% of its mean size.", "by_other_methods": {"about": "Enthalpy at 298 K, partly from measurement. The gases and the solid's free atoms are in each method, in Gaussians, with rev-vdW-DF2's vibrations. The atoms condense by their elements' measured enthalpies of sublimation (CRC Handbook, 2000), and a compound forms from its elements in rev-vdW-DF2. It has no spin–orbit coupling, whose lowering of a heavy atom would put deposition further downhill. No rate or simulation uses it. Against the tabulated enthalpies of 12 reductions of gaseous halides and oxides by H₂, the mean absolute error was 0.46 eV (20% of the mean size) in ωB97M-V, 0.55 (23%) in ωB97M(2) and 0.35 (15%) in CCSD(T). So ωB97M-V missed our pass mark (0.5 eV and 15%). On the 26 reactions by which the slabs' methods were checked, the mean absolute error was 0.72 eV (21% of the mean size) in ωB97M-V, 0.85 (25%) in ωB97M(2) and 0.32 (9.4%) in CCSD(T). On the 3 that burn ligands, the mean absolute error was 1.68 eV (2.7% of the mean size) in ωB97M-V, 1.68 (2.7%) in ωB97M(2) and 0.32 (2.1%) in CCSD(T) (on the 1 that gave a value). No scored case had Rh or Ir.", "enthalpy_at_25_°C_eV": {"CCSD(T)": 2.4, "ωB97M-V": 3.02, "ωB97M(2)": 3.11}}}, "doses": [{"dose": "Rh(hfac)(CO)2", "sum": "Rh(hfac)(CO)2(g) → Rh(s) + 3/2 CF3* + 4 CO(g) + 1/2 H2(g) + 3/2 CF*", "steps": [{"step": "Rh(hfac)(CO)2(g) → Rh(hfac)(CO)2*", "rev-vdW-DF2": [-3.38, 0.0, 3.6, 3.6, 3.5], "r²SCAN+rVV10": [-4.25, 0.0, 3.6, 3.6, 3.5], "optB88-vdW": [-3.41, 0.0, 3.6, 3.6, 3.5], "RPBE": [-0.41, 0.0, 1.5, 0.8, 0.3]}, {"step": "Rh(hfac)(CO)2* → Rh(hfac)(CO)* + CO*", "rev-vdW-DF2": [0.09, 0.4, 9.3, 10.0, 10.6], "r²SCAN+rVV10": [0.2, 0.44, 8.9, 9.7, 10.3], "optB88-vdW": [0.09, 0.38, 9.5, 10.2, 10.7], "RPBE": [-0.15, 0.27, 10.7, 11.2, 11.6], "bonds_at_the_saddle": "Rh–C 2.93 Å", "log10_prefactor": 13.5}, {"step": "Rh(hfac)(CO)* → Rh(CO)* + hfac*", "rev-vdW-DF2": [0.21, 5.8, 7.0, 7.9], "r²SCAN+rVV10": [0.14, 0.6, 6.5, 7.6, 8.3], "optB88-vdW": [0.28, 0.72, 5.1, 6.4, 7.4], "RPBE": [0.25, 0.81, 4.2, 5.7, 6.7], "bonds_at_the_saddle": "Rh–O 2.77 Å", "log10_prefactor": 12.8}, {"step": "hfac* → CF3C(O)CC(CF3)O* + H*", "rev-vdW-DF2": [0.19, 0.84, 6.0, 7.4, 8.3], "r²SCAN+rVV10": [0.27, 0.91, 5.3, 6.8, 7.8], "optB88-vdW": [0.23, 0.94, 5.0, 6.5, 7.6], "RPBE": [-0.14, 0.83, 6.2, 7.5, 8.4], "bonds_at_the_saddle": "C–H 1.66 Å", "log10_prefactor": 14.8}, {"step": "CF3C(O)CC(CF3)O* → CC(CF3)O* + CF3CO*", "rev-vdW-DF2": [-0.26, 0.64, 6.4, 7.5, 8.3], "r²SCAN+rVV10": [-0.39, 0.61, 6.8, 7.8, 8.5], "optB88-vdW": [-0.15, 0.74, 5.4, 6.7, 7.6], "RPBE": [-0.13, 0.85, 4.2, 5.6, 6.7], "bonds_at_the_saddle": "C–C 1.95 Å", "log10_prefactor": 13.1}, {"step": "CC(CF3)O* → CF3CO* + C*", "rev-vdW-DF2": [-0.1, 0.69, 6.0, 7.2, 8.1], "r²SCAN+rVV10": [-0.23, 0.67, 6.2, 7.4, 8.2], "optB88-vdW": [-0.08, 0.71, 5.8, 7.0, 7.9], "RPBE": [0.02, 0.7, 5.9, 7.1, 8.0], "bonds_at_the_saddle": "C–C 2.03 Å", "log10_prefactor": 13.3}, {"step": "CF3CO* → CF3* + CO*", "times": "2", "rev-vdW-DF2": [-0.88, 1.38, -0.8, 1.7, 3.5], "r²SCAN+rVV10": [-0.92, 1.41, -1.0, 1.5, 3.3], "optB88-vdW": [-0.89, 1.4, -0.9, 1.6, 3.4], "RPBE": [-0.99, 1.37, -0.7, 1.8, 3.6], "bonds_at_the_saddle": "C–C 2.02 Å", "log10_prefactor": 13.9}, {"step": "CF3* → CF2* + F*", "times": "1/2", "rev-vdW-DF2": [-0.09, 0.35, 9.2, 9.8, 10.3], "r²SCAN+rVV10": [-0.21, 0.34, 9.3, 9.9, 10.3], "optB88-vdW": [-0.09, 0.34, 9.3, 9.9, 10.4], "RPBE": [0.11, 0.45, 8.1, 8.9, 9.5], "bonds_at_the_saddle": "C–F 1.94 Å", "log10_prefactor": 12.9}, {"step": "Rh(CO)* → Rh* + CO*", "rev-vdW-DF2": [0.14, 0.35, 9.2, 9.9, 10.3], "r²SCAN+rVV10": [0.17, 0.31, 9.6, 10.2, 10.6], "optB88-vdW": [0.18, 0.34, 9.3, 9.9, 10.4], "RPBE": [0.25, 0.42, 8.5, 9.3, 9.8], "bonds_at_the_saddle": "Rh–C 2.54 Å", "log10_prefactor": 12.9}, {"step": "CF2* → CF* + F*", "times": "1/2", "rev-vdW-DF2": [-0.68, 0.38, 9.0, 9.7, 10.2], "r²SCAN+rVV10": [-0.83, 0.38, 9.0, 9.7, 10.2], "optB88-vdW": [-0.67, 0.36, 9.2, 9.8, 10.3], "RPBE": [-0.57, 0.43, 8.5, 9.2, 9.8], "bonds_at_the_saddle": "F–C 1.85 Å", "log10_prefactor": 13.0}, {"step": "CO* → CO(g)", "times": "4", "rev-vdW-DF2": [2.1, 2.1, -5.7, -1.9, 0.7], "r²SCAN+rVV10": [2.3, 2.3, -7.8, -3.7, -0.8], "optB88-vdW": [2.0, 2.0, -4.6, -1.0, 1.5], "RPBE": [1.58, 1.58, -0.2, 2.7, 4.6], "log10_prefactor": 16.6}, {"step": "C* + F* → CF*", "rev-vdW-DF2": [-0.44, 1.05, 1.6, 3.5, 4.9], "r²SCAN+rVV10": [-0.21, 1.28, -0.8, 1.5, 3.2], "optB88-vdW": [-0.41, 1.06, 1.5, 3.4, 4.8], "RPBE": [-0.61, 0.95, 2.6, 4.4, 5.6], "bonds_at_the_saddle": "C–F 1.92 Å", "log10_prefactor": 12.8}, {"step": "2 H* → H2*, with no saddle by assumption", "times": "1/2", "note": "Many starts of H2* fell apart as they relaxed on the learned potential PET-MAD, so the simulation lets it split and rejoin with no saddle, beside any path that has one. DFT didn't test that.", "reaction_energy_eV": {"rev-vdW-DF2": 0.57, "r²SCAN+rVV10": 0.62, "optB88-vdW": 0.53, "RPBE": 0.53}}, {"step": "H2* → H2(g)", "times": "1/2", "rev-vdW-DF2": [0.47, 0.47, 9.4, 10.2, 10.7], "r²SCAN+rVV10": [0.65, 0.65, 7.4, 8.6, 9.3], "optB88-vdW": [0.39, 0.39, 10.3, 10.9, 11.3], "RPBE": [0.22, 0.22, 12.0, 12.3, 12.6], "log10_prefactor": 14.3}, {"step": "Rh* → Rh(s)", "reaction_energy_eV": {"rev-vdW-DF2": -1.55, "r²SCAN+rVV10": -1.62, "optB88-vdW": -1.47, "RPBE": -1.36}}]}, {"dose": "HCOOH", "sum": "3/2 CF3* + 3 HCOOH(g) + 3/2 CF* → 6 CO(g) + 6 HF(g)", "steps": [{"step": "CF3* → CF2* + F*", "times": "3/2", "values": "as above"}, {"step": "HCOOH(g) → HCOOH*", "times": "3", "rev-vdW-DF2": [-0.74, 0.0, 5.1, 5.0, 5.0], "r²SCAN+rVV10": [-0.93, 0.0, 5.1, 5.0, 5.0], "optB88-vdW": [-0.77, 0.0, 5.1, 5.0, 5.0], "RPBE": [-0.09, 0.0, 2.2, 2.2, 2.2]}, {"step": "HCOOH* → COOH* + H*", "times": "3", "rev-vdW-DF2": [-0.59, 0.46, 8.2, 9.0, 9.6], "r²SCAN+rVV10": [-0.75, 0.41, 8.8, 9.5, 10.0], "optB88-vdW": [-0.5, 0.49, 7.8, 8.7, 9.3], "RPBE": [-0.41, 0.62, 6.5, 7.6, 8.3], "bonds_at_the_saddle": "C–H 1.15 Å", "log10_prefactor": 13.0}, {"step": "COOH* → CO* + OH*", "times": "3", "rev-vdW-DF2": [-0.53, 0.52, 8.4, 9.3, 10.0], "r²SCAN+rVV10": [-0.62, 0.57, 7.9, 8.9, 9.6], "optB88-vdW": [-0.51, 0.46, 9.0, 9.8, 10.4], "RPBE": [-0.34, 0.48, 8.8, 9.6, 10.2], "bonds_at_the_saddle": "C–O 1.73 Å", "log10_prefactor": 13.9}, {"step": "CF2* → CF* + F*", "times": "3/2", "values": "as above"}, {"step": "CF* → C* + F*", "times": "3", "rev-vdW-DF2": [0.44, 1.49, -2.4, 0.3, 2.2], "r²SCAN+rVV10": [0.21, 1.49, -2.4, 0.3, 2.2], "optB88-vdW": [0.41, 1.47, -2.2, 0.5, 2.4], "RPBE": [0.61, 1.56, -3.2, -0.3, 1.7], "bonds_at_the_saddle": "C–F 1.92 Å", "log10_prefactor": 13.4}, {"step": "OH* + F* → HF* + O*", "times": "3", "rev-vdW-DF2": [-0.08, 0.0, 13.0, 13.1, 13.1], "r²SCAN+rVV10": [0.18, 0.18, 12.1, 12.1, 12.1], "optB88-vdW": [-0.05, 0.0, 13.0, 13.1, 13.0], "RPBE": [-0.43, 0.0, 13.0, 13.1, 13.1], "bonds_at_the_saddle": "F–H 1.19 Å, H–O 1.21 Å", "log10_prefactor": 13.1}, {"step": "CO* → CO(g)", "times": "6", "values": "as above"}, {"step": "HF* → HF(g)", "times": "6", "rev-vdW-DF2": [0.19, 0.19, 11.6, 11.8, 12.0], "r²SCAN+rVV10": [0.25, 0.25, 11.0, 11.3, 11.5], "optB88-vdW": [0.21, 0.21, 11.4, 11.6, 11.8], "RPBE": [0.05, 0.05, 13.0, 13.0, 13.0], "log10_prefactor": 13.5}, {"step": "C* + H* → CH*", "times": "3", "rev-vdW-DF2": [-0.28, 0.74, 5.5, 6.9, 7.8], "r²SCAN+rVV10": [-0.17, 0.82, 4.7, 6.2, 7.3], "optB88-vdW": [-0.35, 0.74, 5.5, 6.9, 7.9], "RPBE": [-0.37, 0.73, 5.6, 7.0, 8.0], "bonds_at_the_saddle": "C–H 1.61 Å", "log10_prefactor": 13.4}, {"step": "CH* + O* → HCO*", "times": "3", "rev-vdW-DF2": [0.4, 1.68, -4.6, -1.5, 0.7], "r²SCAN+rVV10": [0.52, 1.84, -6.3, -2.9, -0.4], "optB88-vdW": [0.36, 1.69, -4.6, -1.5, 0.7], "RPBE": [0.28, 1.66, -4.4, -1.3, 0.9], "bonds_at_the_saddle": "C–O 1.81 Å", "log10_prefactor": 13.3}, {"step": "HCO* → CO* + H*", "times": "3", "rev-vdW-DF2": [-1.08, 0.34, 10.3, 10.8, 11.2], "r²SCAN+rVV10": [-1.15, 0.31, 10.7, 11.2, 11.5], "optB88-vdW": [-1.01, 0.39, 9.8, 10.4, 10.9], "RPBE": [-1.15, 0.35, 10.2, 10.8, 11.2], "bonds_at_the_saddle": "C–H 1.19 Å", "log10_prefactor": 13.9}, {"step": "F* + H* → HF*", "times": "3", "rev-vdW-DF2": [0.21, 0.78, 6.0, 7.4, 8.3], "r²SCAN+rVV10": [0.47, 0.97, 3.9, 5.6, 6.9], "optB88-vdW": [0.2, 0.79, 5.9, 7.3, 8.3], "RPBE": [-0.13, 0.68, 7.0, 8.2, 9.0], "bonds_at_the_saddle": "F–H 1.39 Å", "log10_prefactor": 14.2}]}]}, "competing_reactions": {"fastest_steps_of_each_reactant_and_ligand": {"Rh(hfac)(CO)2*": [{"step": "Rh(hfac)(CO)2* → Rh(hfac)(CO)* + CO*", "values": "as above"}, {"step": "Rh(hfac)(CO)2* → Rh(CO)2* + hfac*", "rev-vdW-DF2": [0.13, 0.87, 3.9, 5.5, 6.6], "r²SCAN+rVV10": [0.09, 0.89, 3.7, 5.3, 6.4], "optB88-vdW": [0.23, 0.9, 3.6, 5.2, 6.4], "RPBE": [0.11, 0.88, 3.8, 5.4, 6.5], "bonds_at_the_saddle": "Rh–O 2.37 Å", "log10_prefactor": 13.1}, {"step": "Rh(hfac)(CO)2* → Rh(CF3C(O)CC(CF3)O)(CO)2* + H*", "rev-vdW-DF2": [0.29, 1.36, 0.4, 2.7, 4.3], "r²SCAN+rVV10": [0.29, 1.48, -0.8, 1.7, 3.5], "optB88-vdW": [0.41, 1.49, -0.9, 1.6, 3.4], "RPBE": [0.26, 1.28, 1.3, 3.4, 5.0], "bonds_at_the_saddle": "C–H 1.58 Å", "log10_prefactor": 14.7}, {"step": "Rh(hfac)(CO)2* → Rh(hfac)(CO)2(g)", "rev-vdW-DF2": [3.38, 3.38, -16.6, -10.3, -5.9], "r²SCAN+rVV10": [4.25, 4.25, -25.9, -17.9, -12.4], "optB88-vdW": [3.41, 3.41, -16.9, -10.5, -6.1], "RPBE": [0.41, 0.41, 13.0, 13.1, 13.1], "log10_prefactor": 19.5}], "HCOOH*": [{"step": "hfac* + HCOOH* → Hhfac* + HCOO*", "rev-vdW-DF2": [-0.55, 0.0, 13.0, 13.0, 12.9], "r²SCAN+rVV10": [-0.65, 0.0, 13.0, 13.1, 13.1], "optB88-vdW": [-0.56, 0.0, 13.0, 13.1, 13.0], "RPBE": [-0.41, 0.15, 11.2, 11.3, 11.4], "bonds_at_the_saddle": "O–H 1.27 Å, O–H 1.16 Å", "log10_prefactor": 13.0}, {"step": "HCOOH* → HCOO* + H*", "rev-vdW-DF2": [-0.62, 0.4, 10.5, 11.0, 11.3], "r²SCAN+rVV10": [-0.79, 0.4, 10.6, 11.0, 11.3], "optB88-vdW": [-0.61, 0.41, 10.4, 10.9, 11.2], "RPBE": [-0.42, 0.46, 9.9, 10.4, 10.9], "bonds_at_the_saddle": "O–H 1.58 Å", "log10_prefactor": 14.5}, {"step": "HCOOH* → HCOOH(g)", "rev-vdW-DF2": [0.74, 0.74, 9.0, 10.2, 11.1], "r²SCAN+rVV10": [0.93, 0.93, 6.9, 8.5, 9.6], "optB88-vdW": [0.77, 0.77, 8.6, 9.9, 10.8], "RPBE": [0.09, 0.09, 13.0, 13.1, 13.1], "log10_prefactor": 16.7}], "CO*": [{"step": "CO* → CO(g)", "values": "as above"}, {"step": "CO* → C* + O*", "rev-vdW-DF2": [0.96, 2.8, -16.9, -11.8, -8.2], "r²SCAN+rVV10": [0.79, 2.83, -17.2, -12.1, -8.4], "optB88-vdW": [1.0, 2.84, -17.4, -12.2, -8.5], "RPBE": [1.24, 3.04, -19.5, -13.9, -10.0], "bonds_at_the_saddle": "C–O 1.86 Å", "log10_prefactor": 12.8}], "hfac*": [{"step": "hfac* + HCOOH* → Hhfac* + HCOO*", "values": "as above"}, {"step": "hfac* → CHC(CF3)O* + CF3CO*", "rev-vdW-DF2": [-0.02, 0.72, 6.4, 7.7, 8.6], "r²SCAN+rVV10": [-0.02, 0.78, 5.7, 7.1, 8.1], "optB88-vdW": [0.06, 0.77, 5.8, 7.2, 8.2], "RPBE": [-0.26, 0.6, 7.7, 8.8, 9.5], "bonds_at_the_saddle": "C–C 1.93 Å", "log10_prefactor": 14.0}, {"step": "hfac* → CF3C(O)CC(CF3)O* + H*", "values": "as above"}]}, "the_precursor_alone": {"about": "One dose and purge of the precursor on the clean face at 400 °C, in rev-vdW-DF2's simulation.", "gases_given_off_less_taken_up_per_nm2": {"CO(g)": 10, "Rh(hfac)(CO)2(g)": -3.1, "CF3CHO(g)": 2.0, "HF(g)": 0.38, "H2(g)": 0.37}, "left_on_each_nm2": {"CF*": 5.8, "F*": 2.0, "CF3*": 1.5}, "one_of_its_routes": "Rh(hfac)(CO)2(g) → Rh(s) + CF3CHO(g) + 1/2 CF3* + 3 CO(g) + 3/2 CF*", "steps": [{"step": "Rh(hfac)(CO)2(g) → Rh(hfac)(CO)2*", "values": "as above"}, {"step": "Rh(hfac)(CO)2* → Rh(hfac)(CO)* + CO*", "values": "as above"}, {"step": "Rh(hfac)(CO)* → Rh(CO)* + hfac*", "values": "as above"}, {"step": "hfac* → CF3C(O)CC(CF3)O* + H*", "values": "as above"}, {"step": "CF3C(O)CC(CF3)O* → CC(CF3)O* + CF3CO*", "values": "as above"}, {"step": "CC(CF3)O* → CF3CO* + C*", "values": "as above"}, {"step": "CF3CO* + H* → CF3CHO*", "rev-vdW-DF2": [0.45, 0.7, 4.9, 6.3, 7.2], "r²SCAN+rVV10": [0.49, 0.74, 4.5, 5.9, 6.9], "optB88-vdW": [0.36, 0.69, 5.0, 6.3, 7.3], "RPBE": [0.43, 0.67, 5.2, 6.5, 7.4], "bonds_at_the_saddle": "C–H 1.38 Å", "log10_prefactor": 12.4}, {"step": "CF3CHO* → CF3CHO(g)", "rev-vdW-DF2": [1.24, 1.24, 5.6, 7.7, 9.2], "r²SCAN+rVV10": [1.63, 1.63, 1.5, 4.4, 6.4], "optB88-vdW": [1.29, 1.29, 5.1, 7.4, 8.9], "RPBE": [0.15, 0.15, 13.0, 13.1, 13.1], "log10_prefactor": 18.7}, {"step": "CF3CO* → CF3* + CO*", "values": "as above"}, {"step": "CF3* → CF2* + F*", "times": "1/2", "values": "as above"}, {"step": "Rh(CO)* → Rh* + CO*", "values": "as above"}, {"step": "CF2* → CF* + F*", "times": "1/2", "values": "as above"}, {"step": "CO* → CO(g)", "times": "3", "values": "as above"}, {"step": "C* + F* → CF*", "values": "as above"}, {"step": "Rh* → Rh(s)", "values": "as above"}]}, "by_thermodynamics": {"about": "Each reactant's most favourable overall reaction by itself or with the film, whatever its rate, among the calculated solids and this network's gases, by rev-vdW-DF2's free energy at 300 °C.", "Rh(hfac)(CO)2": {"reaction": "Rh(hfac)(CO)2(g) → RhF3(s) + 4 C(s) + CHF3(g) + 2 CO2(g)", "electronic energy, and free energy at 200, 300 and 400 °C with each gas at 1 bar, in eV": {"rev-vdW-DF2": [-2.44, -3.49, -3.69, -3.89], "r²SCAN+rVV10": [-2.92, -3.97, -4.17, -4.37], "optB88-vdW": [-2.77, -3.82, -4.02, -4.22], "RPBE": [-1.55, -2.6, -2.8, -3.0]}, "agreement": "The functionals agree on the sign at 300 °C, where they differ by up to 1.37 eV, or 37% of its mean size."}, "HCOOH": {"reaction": "HCOOH(g) → 3/4 CO2(g) + 1/4 CH4(g) + 1/2 H2O(g)", "electronic energy, and free energy at 200, 300 and 400 °C with each gas at 1 bar, in eV": {"rev-vdW-DF2": [-0.48, -0.78, -0.84, -0.9], "r²SCAN+rVV10": [-0.51, -0.81, -0.87, -0.93], "optB88-vdW": [-0.5, -0.8, -0.86, -0.92], "RPBE": [-0.62, -0.92, -0.98, -1.04]}, "agreement": "The functionals agree on the sign at 300 °C, where they differ by up to 0.14 eV, or 16% of its mean size."}}, "decomposition_in_the_gas": {"method": "Single points in Gaussian bases in our DFT code, on PBE0-D3(BJ) structures, for the single steps that a search with the learned potential OrbMol-v2 found likeliest. Saddles have transition-state theory's rates, and bonds that break without one a ceiling, from rejoining at every collision. The rates are for 10 Pa of the vapour in 100 Pa of N2, and are forward ones alone, so less is lost where the products rejoin. Surfaces, chains and routes of several steps aren't counted, and can be far faster. Against 5 measured rates of silanes' and aluminium alkyls' eliminations at high pressure, the rates were off by a mean factor of 18.1 in ωB97M-V, 19.8 in PBE0-D3(BJ) and 86.0 in r²SCAN-D4. As free-energy barriers, in ωB97M-V, 8 differences between them of over 0.2 eV (0.68 on average) were 29% off, and 100% had the right sign. So ωB97M-V missed our pass mark (tenfold, with differences under 50% off and 85% right in sign). No transition metal's rate was checked, nor the slowing at low pressure. These rates aren't in the simulation.", "Rh(hfac)(CO)2": {"fastest_at_400_°C": "Rh(hfac)(CO)2 → Rh(hfac)(CO) + CO", "log10 of a ceiling on the calculated channels' forward rate per second at 200, 300 and 400 °C": {"ωB97M-V": [-3.6, 0.2, 2.9], "PBE0-D3(BJ)": [-6.6, -2.2, 0.8], "r²SCAN-D4": [-8.3, -3.6, -0.4], "ωB97M(2)": [-6.4, -2.1, 1.0], "CCSD(T)": [-5.9, -1.6, 1.3]}}, "HCOOH": {"fastest_at_400_°C": "HCOOH → H2O + CO", "log10 of the calculated channels' forward rate per second at 200, 300 and 400 °C": {"ωB97M-V": [-18.4, -13.1, -9.4], "PBE0-D3(BJ)": [-18.0, -12.8, -9.1], "r²SCAN-D4": [-16.7, -11.7, -8.2], "ωB97M(2)": [-18.3, -13.0, -9.3], "CCSD(T)": [-18.4, -13.1, -9.3]}}}}, "simulated_growth": {"about": "Simulated every 25 °C. Growth is the metal's atoms a nm² in the last cycle, and counts from 0.15. It's unlimited, as in chemical vapour deposition, if it's over 30 or if a dose of the precursor by itself still deposits over a quarter as much after 200 to 1,900 s of it, on the shared steps, which lack any traps or routes that this cycle's add. That deposit may then still be changing, by tenfold or more. What one reactant deposits otherwise is named at about that share, and etching is a net loss of the metal. Such rates assume an endless supply of gas. Self-limited growth needn't be saturated, since the cycle may clear the residues that stop a reactant by itself. A window is where growth is self-limited, the metal's share of the deposit is within 9 at.% of the film's, the precursor doesn't go on depositing with its residues, and no foreign solid is named. One is named only if it's favoured at the end of every dose (in unlimited growth, of the precursor's), among the elements and the incomplete set of compounds, nearly all binary, that were calculated. The face also has to hold over one atom a nm² of each of its foreign elements, even if only in whole ligands, so a solid may be favoured within a window too. Of several, the one that gains most for each of its atoms is named, though another may be more stable. Where the cycles swing, and no solid passes that test in all of them, one that passes it in over half of them is named. All four functionals put every checked deposition from a halide, a carbonyl or RuO4 too far uphill, by about half of its enthalpy's mean size, so a lack of growth, or etching, may be false even where they agree.", "doubt": "The precursor's carbon has no sink in the model's main runs, so any that stays shuts the face, and limits the growth by assumption. A lack of deposition by the precursor alone, or a window's upper end, is therefore no sign that it's stable. In the other limit, if its carbon can also become graphite with no barrier, which may be too easy, the precursor alone still stops up to 650 °C in rev-vdW-DF2. Other residues, or fragments that don't reach bare C, can still shut the face, so that is no sign of stability either. At 475 °C in RPBE the cycles don't settle, but swing, and their mean is given. Such swings need the model's uniform layer, and may not be real.", "rev-vdW-DF2": {"outcomes": {"50 to 225 °C": "no growth of Rh, with solid C favoured", "250 to 300 °C": "self-limited growth, with solid C favoured", "325 °C": "no growth of Rh, with solid C favoured", "350 to 375 °C": "self-limited growth, with solid C favoured", "400 to 650 °C": "self-limited growth"}, "°C": [100, 150, 200, 250, 300, 350, 400], "Rh in a cycle": [0, 0.02, 0.0098, 0.2, 0.4, 0.33, 3.1], "Rh from the precursor alone, with no sink for its carbon": [0, 0, 0, 0, 0, 0, 0], "Rh from the precursor alone, if its residues can form solids, and its carbon graphite, with no barrier": [0, 0, 0, 0, 0, 0, 0], "still_changing_in_the_last_cycle": "150 and 300 °C", "earlier_cycles_that_did_grow_where_the_last_doesn't,_if_ten_or_more": {"150 °C": 22, "175 °C": 17, "200 °C": 11, "225 °C": 11}, "where_the_layer_swings_from_cycle_to_cycle_so_that_the_last_ones'_mean_is_given": "325 °C", "C left in broken ligands by its first dose": [6.3, 7.3, 10, 12, 7.9, 7.4, 7.3], "at_225_°C_where_the_cycles_give_no_growth": {"left_on_each_nm2": {"CH*": 4.1, "CHC*": 2.2, "O*": 2.1, "CH3C*": 0.58}, "most_limiting_step": "CH2CH* + H* → C2H4*, in the dose and purge of HCOOH. Its barrier on the bare face is 0.52 eV. Made ten times faster both ways, it raises the growth a few cycles later from 0.043 to 0.21, the most of 32 tried that pile up no residue. Over the last 20 of 200 more cycles the mean growth is 0.26 with that haste, and 0.043 without."}}, "r²SCAN+rVV10": {"outcomes": {"50 to 250 °C": "no growth of Rh, with solid C favoured", "275 to 325 °C": "self-limited growth, with solid C favoured", "350 to 375 °C": "no growth of Rh, with solid C favoured", "400 °C": "self-limited growth, with solid C favoured", "425 to 650 °C": "self-limited growth"}, "°C": [100, 150, 200, 250, 300, 350, 400], "Rh in a cycle": [0, 0.025, 0.0068, 0.13, 1.2, 0.066, 0.19], "Rh from the precursor alone, with no sink for its carbon": [0.015, 0.0063, 0, 0, 0, 0, 0], "Rh from the precursor alone, if its residues can form solids, and its carbon graphite, with no barrier": [0.026, 0.0074, 0, 0, 0, 0, 0], "still_changing_in_the_last_cycle": "175 and 325 °C", "earlier_cycles_that_did_grow_where_the_last_doesn't,_if_ten_or_more": {"175 °C": 32, "200 °C": 22, "225 °C": 15, "250 °C": 23}, "C left in broken ligands by its first dose": [6.9, 7.1, 8.1, 12, 12, 7.8, 7.6], "at_250_°C_where_the_cycles_give_no_growth": {"left_on_each_nm2": {"CH*": 3.2, "O*": 2.3, "CHC*": 2.1, "CH3C*": 1.8}, "most_limiting_step": "HCOOH* → HCOO* + H*, in the dose and purge of HCOOH. Its barrier on the bare face is 0.40 eV. Made ten times faster both ways, it raises the growth a few cycles later from 0.13 to 0.64, the most of 29 tried that pile up no residue. Over the last 20 of 200 more cycles the mean growth is 0.79 with that haste, and 0.13 without."}}, "optB88-vdW": {"outcomes": {"50 to 200 °C": "no growth of Rh, with solid C favoured", "225 to 300 °C": "self-limited growth, with solid C favoured", "325 °C": "no growth of Rh, with solid C favoured", "350 °C": "self-limited growth, with solid C favoured", "375 to 650 °C": "self-limited growth"}, "°C": [100, 150, 200, 250, 300, 350, 400], "Rh in a cycle": [0.013, 0, 0.036, 0.65, 2.0, 2.1, 2.9], "Rh from the precursor alone, with no sink for its carbon": [0, 0, 0, 0, 0, 0, 0], "Rh from the precursor alone, if its residues can form solids, and its carbon graphite, with no barrier": [0.0059, 0, 0, 0, 0, 0, 0], "still_changing_in_the_last_cycle": "125 to 150 and 275 to 300 °C", "earlier_cycles_that_did_grow_where_the_last_doesn't,_if_ten_or_more": {"150 °C": 30, "175 °C": 16, "200 °C": 15}, "C left in broken ligands by its first dose": [6.5, 8.0, 11, 11, 7.4, 7.2, 7.1], "at_200_°C_where_the_cycles_give_no_growth": {"left_on_each_nm2": {"O*": 3.6, "CH3C*": 3.6, "CH*": 2.5, "CHC*": 1.0}, "most_limiting_step": "CH2CH* + H* → C2H4*, in the dose and purge of HCOOH. Its barrier on the bare face is 0.48 eV. Made ten times faster both ways, it raises the growth a few cycles later from 0.036 to 0.12, the most of 32 tried that pile up no residue. Over the last 20 of 200 more cycles the mean growth is 0.19 with that haste, and 0.036 without."}}, "RPBE": {"outcomes": {"50 to 450 °C": "no growth of Rh, with solid C favoured", "475 to 650 °C": "self-limited growth"}, "°C": [100, 150, 200, 250, 300, 350, 400], "Rh in a cycle": [0, 0.0066, 0, 0, 0, 0.013, 0.049], "Rh from the precursor alone, with no sink for its carbon": [0, 0, 0, 0, 0, 0, 0], "Rh from the precursor alone, if its residues can form solids, and its carbon graphite, with no barrier": [0, 0, 0, 0, 0, 0, 0], "where_the_layer_swings_from_cycle_to_cycle_so_that_the_last_ones'_mean_is_given": "425 to 500 °C", "C left in broken ligands by its first dose": [0.51, 0.56, 0.65, 1.6, 1.7, 1.5, 1.4], "at_400_°C_where_the_cycles_give_no_growth": {"left_on_each_nm2": {"C*": 1.2, "O*": 0.075}, "most_limiting_step": "HCOOH* → COOH* + H*, in the dose and purge of HCOOH. Its barrier on the bare face is 0.62 eV. Made ten times faster both ways, it raises the growth a few cycles later from 0.049 to 0.47, the most of 25 tried that pile up no residue. Over the last 20 of 200 more cycles the mean growth is 0.47 with that haste, and 0.049 without."}}, "rev-vdW-DF2, if every adsorbate crowds every other": {"50 to 300 °C": "no growth of Rh, with solid C favoured", "325 °C": "self-limited growth, with solid C favoured", "350 to 650 °C": "self-limited growth"}}, "one_simulated_cycle": {"about": "Cycle 3 of rev-vdW-DF2's simulation at 400 °C, on each nm². Only the largest amounts are given.", "doses": [{"dose": "Rh(hfac)(CO)2", "gases_given_off_less_taken_up": {"CO(g)": 10, "Rh(hfac)(CO)2(g)": -3.1, "CF3CHO(g)": 2.0, "HF(g)": 0.38, "H2(g)": 0.37}, "left_after_its_purge": {"CF*": 5.8, "F*": 2.0, "CF3*": 1.5}}, {"dose": "HCOOH", "gases_given_off_less_taken_up": {"HCOOH(g)": -1400000, "H2(g)": 1400000, "CO2(g)": 1400000, "CO(g)": 17000, "H2O(g)": 17000, "HF(g)": 12, "C2H4(g)": 0.089}, "left_after_its_purge": {}}]}, "simulated_window_up_to_400_°C": {"rev-vdW-DF2": "400 °C", "r²SCAN+rVV10": "none", "optB88-vdW": "375 to 400 °C", "RPBE": "none", "agreement": "The functionals disagree on whether there is one.", "rev-vdW-DF2, if every adsorbate crowds every other": "350 to 400 °C", "what the precursor's own deposition leaves of each window if its carbon can also become graphite with no barrier": {"rev-vdW-DF2": "400 °C", "optB88-vdW": "375 to 400 °C"}, "caveat": "Within rev-vdW-DF2's window, a long dose of the precursor by itself favours solid RhF3. It might go on decomposing on that solid, which the model can't show, so a real window may end far lower.", "solids_within_a_cycle": "At 400 °C rev-vdW-DF2 favours solid RhF3 after Rh(hfac)(CO)2, by 0.03 eV an atom; and C after HCOOH, by 0.07 eV an atom. The model keeps such atoms on top, for another dose to remove, so a real film may be less pure, or that solid.", "self-limited growth, without the window's other conditions": {"rev-vdW-DF2": "250 to 300 and 350 to 400 °C", "r²SCAN+rVV10": "275 to 325 and 400 °C", "optB88-vdW": "225 to 300 and 350 to 400 °C", "RPBE": "none"}}}